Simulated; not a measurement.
{"formula": "Co2(TeO3)Cl2", "space_group": "P2_1/m", "property": "Bader charges", "method": {"name": "r²SCAN+U+rVV10 (U = 2.3 eV on Co), with Bader's analysis of the density", "program": "our DFT code", "known_error": "In our tests on over 100 crystals, our DFT code's and VASP's mean charges of an element differed by 0.01 e in the median, and by about 0.3 e at most, in perchlorates, where our DFT code's match a calculation with all the electrons."}, "notes": ["A Bader charge is not an oxidation state: in a salt it's usually smaller, and in an alloy it also counts how the atoms share the space.", "Our own script averages the atoms' charges, and gives any maximum of the density on a bond between two like atoms of a non-metal or metalloid to those atoms.", "The values leave out spin–orbit coupling.", "The remaining notes are on the crystal's structure and ground state.", "In our tests on oxides, the gap in r²SCAN with a U missed measured ones by 0.5 eV on average, and was about as often too wide as too narrow.", "r²SCAN+U+rVV10 can choose the wrong magnetic order, or give one to a crystal that really has none."], "structure": {"cell": {"a": 5.077, "b": 6.697, "c": 8.075, "beta": 106.44}, "sites": [["Co", "2a", 0, 0, 0], ["Co", "2e", 0.2557, 0.25, 0.7932], ["Te", "2e", 0.6023, 0.25, 0.2555], ["Cl", "2e", 0.1594, 0.25, 0.4924], ["Cl", "2e", 0.7441, 0.25, 0.7868], ["O", "2e", 0.2575, 0.25, 0.0705], ["O", "4f", 0.2442, 0.5408, 0.8409]], "relaxed_in": "r²SCAN+U+rVV10 (U = 2.3 eV on Co)", "starting_structure": "a calculated one from the Materials Project"}, "values": {"mean_charges_e": {"Co": 1.37, "Te": 2.37, "Cl": -0.68, "O": -1.25}, "mean_basin_volumes_Å3": {"Co": 9.7, "Te": 19.6, "Cl": 27.0, "O": 12.8}}, "ground_state": {"method": "r²SCAN+U+rVV10", "program": "our DFT code", "energy_above_hull_meV_per_atom": 0, "magnetic_order": "antiferromagnetic"}, "run_times": {"this_property": ["Our DFT code, r²SCAN+U+rVV10 single point with Bader charges (32 atoms, 72 k-points, spin-polarised): 2.1 min on 16 vCPUs (AMD EPYC)."]}}